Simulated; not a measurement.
{"formula": "Pd2Si", "space_group": "Pnma", "property": "surface energy and work function", "of": {"face": "(1 0 0)", "termination": "Pd, with Pd at 0.70 Å and 2 Si at 1.39 Å beneath it as cut"}, "method": {"name": "r²SCAN on a slab", "program": "dft", "known_error": "In our r²SCAN tests, work functions were 0.2 eV too low on average and up to 0.7 (37 faces of 16 crystals), and five elements' mean surface energies within 21% of measurement; compounds' are untested."}, "notes": ["The surface stress is rough: in our test on one face of a metal, it went from 0.8 to 1.9 N/m with the mesh and the thickness.", "The cut breaks 37.0 Pd–Pd (2.76 to 2.98 Å) and 22.2 Pd–Si (2.47 to 2.58 Å) bonds per nm², for the two new faces together.", "The slab is bare and stoichiometric. A learned potential (PET-OMat) chose its cut and starting positions, from which r²SCAN relaxed it. A reconstruction may have been missed, and no other thickness was tried."], "values": {"surface_energy_J_per_m2": 1.54, "work_function_eV": 4.72, "tensile_surface_stress_averaged_over_directions_N_per_m": 0.9, "outer_atoms_move_out_from_slab_middle_A": {"Pd": -0.42}}, "measured": ["Measured on Pd2Si (P-62m): work function 5.1 eV."], "structure": {"cell": {"a": 6.299, "b": 3.708, "c": 7.296}, "sites": [["Pd", "4c", 0.0294, 0.25, 0.1582], ["Pd", "4c", 0.1396, 0.25, 0.5707], ["Si", "4c", 0.2516, 0.25, 0.8767]], "relaxed_in": "r²SCAN", "starting_structure": "a calculated one from the Alexandria database", "slab": {"atoms": 24, "thickness_A": 12.6, "surface_cell": {"a": 3.71, "b": 7.3, "gamma": 90.0}}}, "ground_state": {"method": "r²SCAN", "program": "dft", "energy_above_hull_meV_per_atom": 0, "magnetic_order": "none"}, "run_times": {"this_property": ["The learned potential PET-OMat, first guess at the structure, which DFT may not use (12 atoms): 9 s on 4 vCPUs (AMD EPYC).", "The learned potential PET-OMat, screening and relaxations of candidate slabs, 3 runs (at most 112 atoms): from 49 s (1 face) to 5.2 min (13 faces) on 16 vCPUs (AMD EPYC), summing to 7.0 min.", "r²SCAN relaxation in a fixed cell, 3 runs (cell with vacuum, 5 steps): from 26 s (24 atoms, 50 k-points) to 78 s (60 atoms, 20 k-points) on 16 vCPUs (AMD EPYC), summing to 2.6 min.", "r²SCAN single point, 6 runs: from 16 s (12 atoms, 1,215 k-points) to 1.8 min (60 atoms, 48 k-points, cell with vacuum) on 16 vCPUs (AMD EPYC), summing to 4.3 min.", "Together these used 3.7 vCPU-hours.", "These runs were for 3 cuts of its faces together."]}}